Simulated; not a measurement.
{"formula": "Ba2NpS6", "space_group": "P4_2/nmc", "property": "Mössbauer parameters", "of": {"nucleus": "237Np"}, "method": {"name": "r²SCAN+rVV10", "program": "dft", "known_error": "In our tests its isomer shifts missed 6 measured ones by 6 mm/s on average, of a range of 92."}, "notes": ["The parameters are for atoms at rest. They are calculated with harder PAW data than usual. Velocities are for the γ ray of 59.54 keV. The coupling is eQVzz, for the ground level's tabulated quadrupole moment Q of +3886 mb (Stone, IAEA, INDC(NDS)-0833, 2021).", "The isomer shift is against NpAl₂, from the density at the nucleus by a straight line that is fitted to the measured shifts of 6 sites. So few sites, of which only one is in a metal, make the known error itself unsure. The one of Np(VI) was missed by 16 mm/s when it was left out of the fit. We haven't compared this nucleus's calculated couplings with measured ones.", "Spin–orbit coupling is left out, which can move the gradients at and beside Np. In our tests it moved some heavy elements' by next to nothing, and Bi's in Bi₂Se₃ by over half.", "The gradients are those of the magnetic state, whose order, uneven filling of the orbitals or slight distortion can give a site a gradient or an asymmetry that the structure's symmetry forbids.", "The remaining notes are on the crystal's structure and ground state.", "A partly filled 5f shell has several states in r²SCAN, and a calculation can end in one that is up to 0.1 eV per atom above the lowest, with another gap and another ranking of the magnetic orders.", "The ground state's moments on neptunium are the spins alone, without the orbital moments that spin–orbit coupling brings. The real moments on neptunium, and their order, may be quite different, or they may vanish.", "r²SCAN puts the filled 5f levels of neptunium too high and the empty ones too low, so the real gap may be much wider than r²SCAN's.", "r²SCAN+rVV10 can choose the wrong magnetic order, or give one to a crystal that really has none."], "caution": "The crystal's structure or ground state is in some doubt; see the notes after the results.", "structure": {"origin_choice": 2, "cell": {"a": 5.427, "c": 15.737}, "sites": [["Ba", "4c", 0.75, 0.25, 0.116], ["Np", "2a", 0.75, 0.25, 0.75], ["S", "4d", 0.25, 0.25, 0.2275], ["S", "8g", 0.25, 0.559, 0.4163]], "relaxed_in": "r²SCAN+rVV10", "starting_structure": "a guess, made by putting other elements into another crystal's structure, and relaxing or resizing it with learned potentials"}, "values": {"sites": {"Np": {"isomer_shift_mm_per_s": 1, "quadrupole_coupling_mm_per_s": null}}}, "ground_state": {"method": "r²SCAN+rVV10", "program": "dft", "energy_above_hull_meV_per_atom": 0, "magnetic_order": "ferromagnetic", "kind_of_order_is_decided_in_this_method": false}, "notes_on_the_results": {"notes": ["At Np the calculation gives a quadrupole coupling eQVzz of +10.97 mm/s, from Vzz = +5.61 at right angles to c and η = 0.34, with Vzz in 10²¹ V/m².", "No quadrupole coupling is given as a value, since the f shell may be partly filled, and this calculation can't be relied on for which of its orbitals are filled.", "No hyperfine field is given, since at Np it usually comes mostly from the 5f electrons' orbital moment, which needs spin–orbit coupling.", "The remaining notes are on the crystal's structure and ground state.", "The magnetic order is undecided, since the lowest states are too close to rank with confidence."]}, "run_times": {"this_property": ["r²SCAN+rVV10 single point with electric field gradients (18 atoms, 100 k-points, spin-polarised, 800 eV cutoff): 4.0 min on 16 vCPUs (Intel Xeon)."]}}